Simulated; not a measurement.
{"formula": "Cs3K2UO6", "space_group": "C2/m", "property": "relaxed structure and formation energy", "method": {"name": "r²SCAN", "program": "dft", "known_error": "On compounds of Pa to Cm in our tests, with or without rVV10, it missed over 50 measured formation enthalpies by 0.07 to 0.08 eV per atom and 147 volumes by 2.2% on average. Its competing phases and elements may have used any of our builds. Put on one zero, their energies agreed within 0.13 meV per atom in nine of ten, but about one magnetic run in fifty ended in another state."}, "notes": ["A learned potential took the relaxation's first steps, and DFT finished it. No distortion of lower symmetry was looked for, except any that an order of spins or orbitals brings, so the crystal may be unstable against one.", "The values with spin–orbit coupling rest on a further run, with no atom moved and the spins started along c. All the others leave it out. With Pa to Cm we haven't tested the coupling's effect on the formation energy against measurement, and it can differ much between functionals and between programs.", "The hull is built from a list of measured and predicted phases of these elements, in the same method. Most of those were relaxed by a learned potential and then loosely by DFT, which in a few left the potential's cell as it was.", "In our tests the cohesive energies of Th to Cm missed by up to 1 eV per atom.", "The states at the Fermi level are averaged over about 0.1 eV.", "A label such as Cs1 counts that element's sites, in the structure's order.", "The formation energy is relative to bcc Cs, bcc K, α-U and O₂ molecules.", "Our list of phases has no other structure of this formula, so none was compared.", "Uranium has no stable isotope, so this crystal is radioactive.", "Without a U, r²SCAN can turn an insulating oxide or halide with moments into a metal.", "r²SCAN can give a metal moments that are too large, or that the real one lacks, and can choose the wrong order."], "caution": "Some of these results are doubtful; see the notes after them.", "values": {"formation_energy_eV_per_atom": -2.167, "energy_above_hull_meV_per_atom": 59, "cohesive_energy_eV_per_atom": 4.36, "band_gap_eV": 0.0, "states_at_fermi_level_per_eV_per_atom": 0.3, "unenhanced_sommerfeld_coefficient_mJ_per_K2_per_mol_of_atoms": 0.7, "density_g_per_cm3": 5.29, "volume_Å3_per_atom": 21.22, "magnetic_order": "ferromagnetic", "kind_of_order_is_decided_in_this_method": false, "net_moment_μB_per_formula_unit": 1.0, "formation_energy_with_spin_orbit_eV_per_atom": -2.212, "band_gap_with_spin_orbit_eV": 0.0, "states_at_fermi_level_with_spin_orbit_per_eV_per_atom": 0.47, "dimensions_of_bonding": 3, "is_polar": false, "nearest_neighbours_Å": {"U–O": 2.07, "K–O": 2.76, "Cs–O": 2.93}, "neighbours": {"Cs1": "6 O (4 at 2.93 and 2 at 3.41 Å)", "Cs2": "6 O (2 at 2.93, 2 at 2.96 and 2 at 3.44 Å)", "K": "6 O (2 at 2.76, 2 at 2.81 and 2 at 2.83 Å)", "U": "6 O (4 at 2.07 and 2 at 2.08 Å) [UO₆ octahedron]", "O1": "1 U at 2.08 Å, 2 K at 2.81 Å and 3 Cs (2 at 2.96 and 1 at 3.41 Å)", "O2": "1 U at 2.07 Å, 2 K at 2.76 and 2.83 Å and 3 Cs (2 at 2.93 and 1 at 3.44 Å)"}, "shortest_distances_of_other_pairs_Å": {"Cs–Cs": 3.75, "K–K": 3.81, "K–U": 3.85, "Cs–K": 3.9, "Cs–U": 3.98}, "lowest_mixture_of_other_formulas": [{"formula": "Cs4UO5", "space_group": "I4/m", "share_of_atoms": 0.417, "formation_energy_eV_per_atom": -2.414, "structure_is_from": "our own calculations"}, {"formula": "K4UO5", "space_group": "P-1", "share_of_atoms": 0.417, "formation_energy_eV_per_atom": -2.471, "structure_is_from": "the Materials Project"}, {"formula": "Cs2O2", "space_group": "Immm", "share_of_atoms": 0.167, "formation_energy_eV_per_atom": -1.144, "structure_is_from": "the Materials Project"}], "energy_above_that_mixture_meV_per_atom": 59}, "structure": {"cell": {"a": 6.739, "b": 11.518, "c": 6.876, "beta": 107.43}, "sites": [["Cs", "2a", 0, 0, 0], ["Cs", "4g", 0, 0.326, 0], ["K", "4h", 0, 0.1655, 0.5], ["U", "2d", 0, 0.5, 0.5], ["O", "4i", 0.3051, 0, 0.6847], ["O", "8j", 0.1899, 0.375, 0.6779]], "relaxed_in": "r²SCAN", "before_relaxation": {"source": "a calculated one from the Alexandria database", "space_group": "C2/m", "cell": {"a": 6.782, "b": 11.741, "c": 6.982, "beta": 108.11}, "sites": [["Cs", "2a", 0, 0, 0], ["Cs", "4g", 0, 0.3282, 0], ["K", "4h", 0, 0.1662, 0.5], ["U", "2d", 0, 0.5, 0.5], ["O", "4i", 0.3114, 0, 0.6877], ["O", "8j", 0.1865, 0.3743, 0.6784]]}}, "notes_on_the_results": {"notes": ["The magnetic order is undecided, since a rougher run with opposed spins, which are slight within the atomic spheres, ended near or below parallel spins and wasn't followed up.", "Its Fermi level lies about 0.3 eV below a gap of about 2.2 eV, with 1 hole between them for every 12 atoms."]}, "run_times": {"relaxation_and_ground_state": ["The learned potential PET-OMat, first guess at the structure, which DFT may not use (12 atoms): 8 s on 4 vCPUs (Intel Xeon).", "r²SCAN single point, 6 runs (12 atoms): from 12 s (84 k-points, light settings) to 31 s (90 k-points, spin-polarised, light settings) on 4 vCPUs, summing to 2.0 min.", "r²SCAN single point, 10 runs: from 9 s (12 atoms, 96 k-points, spin-polarised, light settings) to 22 s (12 atoms, 360 k-points, spin-polarised) on 16 vCPUs, summing to 2.4 min.", "r²SCAN relaxation, 2 runs (12 atoms): 39 s (180 k-points, 7 steps) and 2.1 min (160 k-points, spin-polarised, 8 steps) on 16 vCPUs (Intel Xeon).", "r²SCAN single point with band energies, 2 runs (12 atoms, 360 k-points, spin-polarised): 47 s (bands at 244 k-points) and 49 s (bands at 40 k-points) on 16 vCPUs (Intel Xeon).", "r²SCAN single point with density of states (12 atoms, 84 k-points, 672-point k-mesh for the density of states, spin-polarised): 11 s on 16 vCPUs (AMD EPYC).", "r²SCAN+SOC single point with density of states (12 atoms, 84 k-points, 672-point k-mesh for the density of states): 69 s on 16 vCPUs (Intel Xeon).", "Together these used 2.3 vCPU-hours."]}}